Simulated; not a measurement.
{"material": "amorphous Dy₀.₇Ga₀.₃O₁.₅ on GaN", "family": "amorphous insulators on GaN and silicon carbide", "design": {"channel": "GaN", "host": "Dy", "guest": "Ga", "share": 0.3, "nitrogen": 0}, "what": "one periodic stack of amorphous Dy₀.₇Ga₀.₃O₁.₅ and GaN(0001), with two interfaces", "formula": "Dy31Ga133H18N120O75", "method": "Quenched from the melt with the learned potential PET-MAD, and partly relaxed in r²SCAN (our DFT code) with the channel's inner planes held. The barriers use this stack's line-up, HSE06 edges for the channel, and dielectric-dependent PBE0 edges for the vibrating glass. The channel is two mirrored halves, whose backs are capped with hydrogen and face each other across a gap.", "check_against_measurements": {"summary": "Barriers for holes were compared with 18 photoemission values from three groups, mostly of simple oxides on GaN. A change of insulator within one group's values was 0.63 eV off, against 1.03 eV for predicting no change, but among the metal oxides alone it was hardly better than predicting no change. Barriers for electrons failed the same check (1.6 eV off, no better than no change), and oxynitrides, the interface's own dipole and the other properties are unchecked.", "properties": {"barrier for holes": {"bar": "missed, with an error in a change of 0.63 eV, where 0.5 was allowed and predicting no change gives 1.03", "least_change_taken_as_resolved": "0.65 eV"}}, "failed": {"barrier for electrons": "an error in a change of 1.63 eV, against a bar of 0.50 and 1.60 for predicting no change"}}, "caveats": ["The learned potential treated Dy as Y. DFT has Dy with its 4f shell in the core, so the edges leave out any 4f levels.", "The hybrid's gaps of these glasses can miss those of real films by about 2 eV either way. Silica's is 9.9 eV against a measured 8.9 (Afanas'ev and Stesmans, 2000), and MgO's barriers on GaN are 2.3 eV for holes and 0.1 for electrons, against a measured 1.2 and 2.8 (Supardan and colleagues, 2019)."], "caution": "Some of these results are doubtful; see the notes after them.", "quench_ps": 13.8, "barriers_ev": {"electrons": 1.137, "holes": 1.18}, "r2scan_gap_at_one_k_point_ev": 2.275, "largest_force_left_ev_angstrom": 0.079, "structure_from_learned_potential": {"lattice_angstrom": [[9.567, 5.524, 0.0], [-9.567, 5.524, 0.0], [0.0, 0.0, 46.395]], "sites_fractional": [["Ga", 0.0024, 0.5006, 0.6062], ["Ga", 0.1641, 0.8368, 0.6069], ["Ga", 0.0018, 0.0042, 0.6031], ["Ga", 0.1662, 0.3339, 0.6012], ["Ga", 0.3304, 0.6671, 0.6066], ["Ga", 0.333, 0.1725, 0.6038], ["Ga", 0.5047, 0.5121, 0.6038], ["Ga", 0.6668, 0.837, 0.6055], ["Ga", 0.5004, 0.006, 0.6065], ["Ga", 0.6703, 0.3434, 0.606], ["Ga", 0.8366, 0.6728, 0.6051], ["Ga", 0.8326, 0.1737, 0.6037], ["N", 0.1668, 0.6714, 0.5922], ["N", 0.3329, 0.003, 0.592], ["N", 0.1672, 0.1674, 0.589], ["N", 0.3347, 0.5052, 0.5905], ["N", 0.4991, 0.8369, 0.5926], ["N", 0.5022, 0.3407, 0.5915], ["N", 0.673, 0.6757, 0.5903], ["N", 0.8325, 0.0037, 0.5912], ["N", 0.6632, 0.1727, 0.5912], ["N", 0.8372, 0.5062, 0.5917], ["N", 0.0008, 0.8367, 0.5907], ["N", 0.9993, 0.3364, 0.5897], ["Ga", 0.1667, 0.6673, 0.5498], ["Ga", 0.3331, 0.9997, 0.5495], ["Ga", 0.1668, 0.1663, 0.5477], ["Ga", 0.3341, 0.5015, 0.5486], ["Ga", 0.4996, 0.8337, 0.5497], ["Ga", 0.5008, 0.3343, 0.5491], ["Ga", 0.6682, 0.6683, 0.5486], ["Ga", 0.8329, 0.0002, 0.5489], ["Ga", 0.6655, 0.1673, 0.5492], ["Ga", 0.8341, 0.5007, 0.5494], ["Ga", 0.0004, 0.8333, 0.5489], ["Ga", 0.9994, 0.334, 0.5483], ["N", 0.0, 0.5, 0.535], ["N", 0.1667, 0.8333, 0.535], ["N", 0.0, 0.0, 0.535], ["N", 0.1667, 0.3333, 0.535], ["N", 0.3333, 0.6667, 0.535], ["N", 0.3333, 0.1667, 0.535], ["N", 0.5, 0.5, 0.535], ["N", 0.6667, 0.8333, 0.535], ["N", 0.5, 0.0, 0.535], ["N", 0.6667, 0.3333, 0.535], ["N", 0.8333, 0.6667, 0.535], ["N", 0.8333, 0.1667, 0.535], ["Ga", 0.0, 0.5, 0.4928], ["Ga", 0.1667, 0.8333, 0.4928], ["Ga", 0.0, 0.0, 0.4928], ["Ga", 0.1667, 0.3333, 0.4928], ["Ga", 0.3333, 0.6667, 0.4928], ["Ga", 0.3333, 0.1667, 0.4928], ["Ga", 0.5, 0.5, 0.4928], ["Ga", 0.6667, 0.8333, 0.4928], ["Ga", 0.5, 0.0, 0.4928], ["Ga", 0.6667, 0.3333, 0.4928], ["Ga", 0.8333, 0.6667, 0.4928], ["Ga", 0.8333, 0.1667, 0.4928], ["N", 0.1667, 0.6667, 0.479], ["N", 0.3333, 1.0, 0.479], ["N", 0.1667, 0.1667, 0.479], ["N", 0.3333, 0.5, 0.479], ["N", 0.5, 0.8333, 0.479], ["N", 0.5, 0.3333, 0.479], ["N", 0.6667, 0.6667, 0.479], ["N", 0.8333, 1.0, 0.479], ["N", 0.6667, 0.1667, 0.479], ["N", 0.8333, 0.5, 0.479], ["N", 0.0, 0.8333, 0.479], ["N", 1.0, 0.3333, 0.479], ["Ga", 0.1667, 0.6667, 0.4368], ["Ga", 0.3333, 1.0, 0.4368], ["Ga", 0.1667, 0.1667, 0.4368], ["Ga", 0.3333, 0.5, 0.4368], ["Ga", 0.5, 0.8333, 0.4368], ["Ga", 0.5, 0.3333, 0.4368], ["Ga", 0.6667, 0.6667, 0.4368], ["Ga", 0.8333, 1.0, 0.4368], ["Ga", 0.6667, 0.1667, 0.4368], ["Ga", 0.8333, 0.5, 0.4368], ["Ga", 0.0, 0.8333, 0.4368], ["Ga", 1.0, 0.3333, 0.4368], ["N", 0.0, 0.5, 0.423], ["N", 0.1667, 0.8333, 0.423], ["N", 0.0, 0.0, 0.423], ["N", 0.1667, 0.3333, 0.423], ["N", 0.3333, 0.6667, 0.423], ["N", 0.3333, 0.1667, 0.423], ["N", 0.5, 0.5, 0.423], ["N", 0.6667, 0.8333, 0.423], ["N", 0.5, 0.0, 0.423], ["N", 0.6667, 0.3333, 0.423], ["N", 0.8333, 0.6667, 0.423], ["N", 0.8333, 0.1667, 0.423], ["Ga", 0.0, 0.5, 0.3808], ["Ga", 0.1667, 0.8333, 0.3808], ["Ga", 0.0, 0.0, 0.3808], ["Ga", 0.1667, 0.3333, 0.3808], ["Ga", 0.3333, 0.6667, 0.3808], ["Ga", 0.3333, 0.1667, 0.3808], ["Ga", 0.5, 0.5, 0.3808], ["Ga", 0.6667, 0.8333, 0.3808], ["Ga", 0.5, 0.0, 0.3808], ["Ga", 0.6667, 0.3333, 0.3808], ["Ga", 0.8333, 0.6667, 0.3808], ["Ga", 0.8333, 0.1667, 0.3808], ["N", 0.1667, 0.6667, 0.367], ["N", 0.3333, 1.0, 0.367], ["N", 0.1667, 0.1667, 0.367], ["N", 0.3333, 0.5, 0.367], ["N", 0.5, 0.8333, 0.367], ["N", 0.5, 0.3333, 0.367], ["N", 0.6667, 0.6667, 0.367], ["N", 0.8333, 1.0, 0.367], ["N", 0.6667, 0.1667, 0.367], ["N", 0.8333, 0.5, 0.367], ["N", 0.0, 0.8333, 0.367], ["N", 1.0, 0.3333, 0.367], ["H", 0.3333, 1.0, 0.3451], ["H", 0.1667, 0.1667, 0.3451], ["H", 0.3333, 0.5, 0.3451], ["H", 0.5, 0.8333, 0.3451], ["H", 0.6667, 0.6667, 0.3451], ["H", 0.6667, 0.1667, 0.3451], ["H", 0.8333, 0.5, 0.3451], ["H", 0.0, 0.8333, 0.3451], ["H", 1.0, 0.3333, 0.3451], ["Ga", 0.0057, 0.5056, 0.9982], ["Ga", 0.1704, 0.8403, 0.0015], ["Ga", 0.0008, 0.9994, 0.9996], ["Ga", 0.1679, 0.3314, 0.9999], ["Ga", 0.3326, 0.667, 0.0009], ["Ga", 0.3342, 0.1641, 0.999], ["Ga", 0.4976, 0.4978, 0.9979], ["Ga", 0.6689, 0.8335, 0.0075], ["Ga", 0.5104, 0.0019, 0.9981], ["Ga", 0.668, 0.3342, 0.9989], ["Ga", 0.8354, 0.6652, 0.0012], ["Ga", 0.8407, 0.1774, 1.0], ["N", 0.1681, 0.6711, 0.0139], ["N", 0.3437, 0.0034, 0.0135], ["N", 0.1675, 0.1631, 0.0137], ["N", 0.3343, 0.5007, 0.0136], ["N", 0.5021, 0.8342, 0.0143], ["N", 0.5, 0.3338, 0.0127], ["N", 0.6653, 0.664, 0.0137], ["N", 0.8355, 0.0037, 0.0133], ["N", 0.6707, 0.1696, 0.0136], ["N", 0.8359, 0.4986, 0.0134], ["N", 0.9996, 0.8338, 0.0146], ["N", 0.0064, 0.3408, 0.0141], ["Ga", 0.1659, 0.6666, 0.0559], ["Ga", 0.3354, 0.0013, 0.0556], ["Ga", 0.1674, 0.1664, 0.0557], ["Ga", 0.3335, 0.4997, 0.0556], ["Ga", 0.4984, 0.8339, 0.0568], ["Ga", 0.5, 0.3332, 0.0552], ["Ga", 0.6659, 0.664, 0.0567], ["Ga", 0.8358, 0.0027, 0.0566], ["Ga", 0.6669, 0.1672, 0.0555], ["Ga", 0.8339, 0.4988, 0.0556], ["Ga", 0.0001, 0.8336, 0.0563], ["Ga", 0.0015, 0.3353, 0.0558], ["N", 0.0, 0.5, 0.0698], ["N", 0.1667, 0.8333, 0.0698], ["N", 0.0, 0.0, 0.0698], ["N", 0.1667, 0.3333, 0.0698], ["N", 0.3333, 0.6667, 0.0698], ["N", 0.3333, 0.1667, 0.0698], ["N", 0.5, 0.5, 0.0698], ["N", 0.6667, 0.8333, 0.0698], ["N", 0.5, 0.0, 0.0698], ["N", 0.6667, 0.3333, 0.0698], ["N", 0.8333, 0.6667, 0.0698], ["N", 0.8333, 0.1667, 0.0698], ["Ga", 0.0, 0.5, 0.112], ["Ga", 0.1667, 0.8333, 0.112], ["Ga", 0.0, 0.0, 0.112], ["Ga", 0.1667, 0.3333, 0.112], ["Ga", 0.3333, 0.6667, 0.112], ["Ga", 0.3333, 0.1667, 0.112], ["Ga", 0.5, 0.5, 0.112], ["Ga", 0.6667, 0.8333, 0.112], ["Ga", 0.5, 0.0, 0.112], ["Ga", 0.6667, 0.3333, 0.112], ["Ga", 0.8333, 0.6667, 0.112], ["Ga", 0.8333, 0.1667, 0.112], ["N", 0.1667, 0.6667, 0.1258], ["N", 0.3333, 1.0, 0.1258], ["N", 0.1667, 0.1667, 0.1258], ["N", 0.3333, 0.5, 0.1258], ["N", 0.5, 0.8333, 0.1258], ["N", 0.5, 0.3333, 0.1258], ["N", 0.6667, 0.6667, 0.1258], ["N", 0.8333, 1.0, 0.1258], ["N", 0.6667, 0.1667, 0.1258], ["N", 0.8333, 0.5, 0.1258], ["N", 0.0, 0.8333, 0.1258], ["N", 1.0, 0.3333, 0.1258], ["Ga", 0.1667, 0.6667, 0.1679], ["Ga", 0.3333, 1.0, 0.1679], ["Ga", 0.1667, 0.1667, 0.1679], ["Ga", 0.3333, 0.5, 0.1679], ["Ga", 0.5, 0.8333, 0.1679], ["Ga", 0.5, 0.3333, 0.1679], ["Ga", 0.6667, 0.6667, 0.1679], ["Ga", 0.8333, 1.0, 0.1679], ["Ga", 0.6667, 0.1667, 0.1679], ["Ga", 0.8333, 0.5, 0.1679], ["Ga", 0.0, 0.8333, 0.1679], ["Ga", 1.0, 0.3333, 0.1679], ["N", 0.0, 0.5, 0.1817], ["N", 0.1667, 0.8333, 0.1817], ["N", 0.0, 0.0, 0.1817], ["N", 0.1667, 0.3333, 0.1817], ["N", 0.3333, 0.6667, 0.1817], ["N", 0.3333, 0.1667, 0.1817], ["N", 0.5, 0.5, 0.1817], ["N", 0.6667, 0.8333, 0.1817], ["N", 0.5, 0.0, 0.1817], ["N", 0.6667, 0.3333, 0.1817], ["N", 0.8333, 0.6667, 0.1817], ["N", 0.8333, 0.1667, 0.1817], ["Ga", 0.0, 0.5, 0.2239], ["Ga", 0.1667, 0.8333, 0.2239], ["Ga", 0.0, 0.0, 0.2239], ["Ga", 0.1667, 0.3333, 0.2239], ["Ga", 0.3333, 0.6667, 0.2239], ["Ga", 0.3333, 0.1667, 0.2239], ["Ga", 0.5, 0.5, 0.2239], ["Ga", 0.6667, 0.8333, 0.2239], ["Ga", 0.5, 0.0, 0.2239], ["Ga", 0.6667, 0.3333, 0.2239], ["Ga", 0.8333, 0.6667, 0.2239], ["Ga", 0.8333, 0.1667, 0.2239], ["N", 0.1667, 0.6667, 0.2377], ["N", 0.3333, 1.0, 0.2377], ["N", 0.1667, 0.1667, 0.2377], ["N", 0.3333, 0.5, 0.2377], ["N", 0.5, 0.8333, 0.2377], ["N", 0.5, 0.3333, 0.2377], ["N", 0.6667, 0.6667, 0.2377], ["N", 0.8333, 1.0, 0.2377], ["N", 0.6667, 0.1667, 0.2377], ["N", 0.8333, 0.5, 0.2377], ["N", 0.0, 0.8333, 0.2377], ["N", 1.0, 0.3333, 0.2377], ["H", 0.3333, 1.0, 0.2597], ["H", 0.1667, 0.1667, 0.2597], ["H", 0.3333, 0.5, 0.2597], ["H", 0.5, 0.8333, 0.2597], ["H", 0.6667, 0.6667, 0.2597], ["H", 0.6667, 0.1667, 0.2597], ["H", 0.8333, 0.5, 0.2597], ["H", 0.0, 0.8333, 0.2597], ["H", 1.0, 0.3333, 0.2597], ["Dy", 0.0299, 0.4464, 0.7427], ["O", 0.2646, 0.0731, 0.8011], ["Ga", 0.342, 0.8204, 0.8233], ["Ga", 0.156, 0.7311, 0.7104], ["O", 0.1005, 0.4035, 0.8421], ["O", 0.6354, 0.5596, 0.6977], ["Dy", 0.3213, 0.0175, 0.6734], ["Dy", 0.8187, 0.2043, 0.8684], ["Dy", 0.7855, 0.5612, 0.7984], ["O", 0.7039, 0.8188, 0.936], ["O", 0.502, 0.2572, 0.8434], ["O", 0.0966, 0.6181, 0.8966], ["O", 0.3241, 0.6548, 0.6464], ["O", 0.0301, 0.9561, 0.7484], ["Ga", 0.733, 0.0787, 0.7367], ["O", 0.9852, 0.9753, 0.9596], ["Dy", 0.5086, 0.1527, 0.9336], ["O", 0.4438, 0.6899, 0.7097], ["O", 0.3034, 0.3492, 0.6902], ["O", 0.481, 0.498, 0.9582], ["O", 0.1496, 0.8533, 0.6465], ["O", 0.0054, 0.4853, 0.6453], ["O", 0.1578, 0.3153, 0.6399], ["O", 0.0066, 0.8191, 0.9175], ["O", 0.8535, 0.3359, 0.9069], ["O", 0.4304, 0.656, 0.77], ["Ga", 0.2888, 0.2375, 0.7852], ["O", 0.4683, 0.2848, 0.9022], ["Dy", 0.0376, 0.3586, 0.9318], ["O", 0.8323, 0.8432, 0.6894], ["O", 0.681, 0.0277, 0.6976], ["Dy", 0.8252, 0.4909, 0.9317], ["O", 0.9878, 0.444, 0.7897], ["Ga", 0.2505, 0.362, 0.838], ["O", 0.3543, 0.4018, 0.8047], ["Dy", 0.3213, 0.3207, 0.931], ["Dy", 0.5098, 0.6251, 0.81], ["O", 0.6935, 0.9055, 0.7503], ["Dy", 0.4813, 0.8191, 0.6728], ["O", 0.8795, 0.5164, 0.8404], ["Dy", 0.1563, 0.8796, 0.771], ["O", 0.9173, 0.0831, 0.8421], ["O", 0.9287, 0.1342, 0.9008], ["Dy", 0.1816, 0.4632, 0.6728], ["O", 0.4021, 0.492, 0.8596], ["Dy", 0.0343, 0.9954, 0.8181], ["O", 0.1714, 0.115, 0.9081], ["O", 0.6655, 0.8341, 0.6466], ["O", 0.4951, 0.2018, 0.6945], ["Dy", 0.1275, 0.1841, 0.7296], ["O", 0.343, 0.6938, 0.9618], ["O", 0.5364, 0.5509, 0.6425], ["Dy", 0.8879, 0.5339, 0.6752], ["Dy", 0.2139, 0.7441, 0.9327], ["Dy", 0.4511, 0.8323, 0.7483], ["O", 0.583, 0.094, 0.7509], ["Dy", 0.5902, 0.4538, 0.8656], ["O", 0.9803, 0.7852, 0.7991], ["Dy", 0.474, 0.6617, 0.934], ["O", 0.869, 0.1978, 0.9612], ["O", 0.2679, 0.4781, 0.9128], ["O", 0.334, 0.9697, 0.9074], ["O", 0.1579, 0.703, 0.7493], ["O", 0.0786, 0.5469, 0.6996], ["Dy", 0.2684, 0.5933, 0.8721], ["Dy", 0.8517, 0.037, 0.6696], ["Dy", 0.5399, 0.1495, 0.8082], ["O", 0.4078, 0.7663, 0.9013], ["O", 0.6291, 0.069, 0.8964], ["Dy", 0.9785, 0.7013, 0.8726], ["O", 0.7364, 0.1765, 0.824], ["Ga", 0.1692, 0.1888, 0.6645], ["O", 0.6761, 0.6151, 0.7635], ["O", 0.429, 0.7302, 0.8369], ["O", 0.8184, 0.6492, 0.9621], ["Ga", 0.6912, 0.6878, 0.6657], ["O", 0.6766, 0.6063, 0.83], ["O", 0.0097, 0.0123, 0.6433], ["O", 0.6612, 0.3305, 0.9591], ["O", 0.1645, 0.3115, 0.9612], ["O", 0.8475, 0.6914, 0.6463], ["O", 0.3759, 0.9037, 0.7884], ["Ga", 0.0053, 0.8657, 0.6692], ["O", 0.4084, 0.9726, 0.8491], ["Ga", 0.1432, 0.9896, 0.9385], ["O", 0.7716, 0.5759, 0.8945], ["Dy", 0.7449, 0.0349, 0.9328], ["O", 0.0274, 0.2097, 0.6905], ["Dy", 0.9238, 0.2203, 0.7994], ["O", 0.9039, 0.2096, 0.7506], ["O", 0.6446, 0.3422, 0.7832], ["Dy", 0.4295, 0.5197, 0.7354], ["Ga", 0.4557, 0.9337, 0.8846], ["O", 0.1662, 0.6975, 0.8382], ["O", 0.1973, 0.4109, 0.7376], ["O", 0.0971, 0.1831, 0.7882], ["O", 0.0541, 0.9281, 0.8616], ["Dy", 0.5925, 0.2909, 0.7384], ["Dy", 0.3218, 0.1095, 0.87], ["O", 0.1879, 0.1897, 0.8521], ["Ga", 0.0347, 0.5223, 0.8252], ["O", 0.8054, 0.1649, 0.6425], ["Dy", 0.6744, 0.1989, 0.6729], ["O", 0.0221, 0.5257, 0.9576], ["O", 0.1782, 0.8702, 0.9625], ["O", 0.5526, 0.0073, 0.9589], ["O", 0.3261, 0.1495, 0.9582], ["O", 0.3275, 0.1874, 0.6438], ["O", 0.1471, 0.0426, 0.6903], ["O", 0.3369, 0.8677, 0.7032], ["O", 0.4921, 0.0083, 0.6473], ["O", 0.7845, 0.3623, 0.7091], ["Dy", 0.8091, 0.7997, 0.7372], ["O", 0.0033, 0.7429, 0.6984], ["Dy", 0.4931, 0.3769, 0.6701], ["Ga", 0.03, 0.078, 0.8776], ["Ga", 0.8612, 0.802, 0.9403], ["O", 0.365, 0.2744, 0.7486], ["O", 0.6808, 0.3693, 0.6463]]}, "structure_after_r2scan": {"lattice_angstrom": [[9.567, 5.524, 0.0], [-9.567, 5.524, 0.0], [0.0, 0.0, 46.395]], "sites_fractional": [["Ga", 0.0017, 0.4997, 0.6058], ["Ga", 0.1613, 0.8338, 0.6066], ["Ga", 0.0006, 0.0015, 0.6036], ["Ga", 0.1632, 0.3303, 0.6027], ["Ga", 0.3292, 0.6661, 0.6051], ["Ga", 0.3303, 0.1698, 0.6048], ["Ga", 0.5022, 0.5085, 0.6038], ["Ga", 0.6643, 0.8335, 0.6052], ["Ga", 0.4975, 0.002, 0.6065], ["Ga", 0.6682, 0.3398, 0.6063], ["Ga", 0.8347, 0.6694, 0.6048], ["Ga", 0.8308, 0.1714, 0.6041], ["N", 0.1652, 0.67, 0.5915], ["N", 0.3309, 0.0011, 0.5924], ["N", 0.1656, 0.1656, 0.5895], ["N", 0.3319, 0.5012, 0.5907], ["N", 0.4984, 0.8355, 0.5921], ["N", 0.5001, 0.3373, 0.5919], ["N", 0.6706, 0.6723, 0.5904], ["N", 0.8312, 0.0016, 0.5916], ["N", 0.6611, 0.1697, 0.5915], ["N", 0.8348, 0.5027, 0.5917], ["N", 0.9985, 0.8342, 0.5906], ["N", 0.998, 0.3341, 0.59], ["Ga", 0.1662, 0.6673, 0.5495], ["Ga", 0.3329, 0.9997, 0.5497], ["Ga", 0.1668, 0.1664, 0.5482], ["Ga", 0.3332, 0.5004, 0.5488], ["Ga", 0.4998, 0.8339, 0.5495], ["Ga", 0.5004, 0.3337, 0.5494], ["Ga", 0.6679, 0.6679, 0.5486], ["Ga", 0.8329, 0.0001, 0.5492], ["Ga", 0.6653, 0.1671, 0.5493], ["Ga", 0.8337, 0.5002, 0.5494], ["Ga", 0.0001, 0.8331, 0.5488], ["Ga", 0.9996, 0.3337, 0.5485], ["N", 0.0, 0.5, 0.535], ["N", 0.1667, 0.8333, 0.535], ["N", 0.0, 0.0, 0.535], ["N", 0.1667, 0.3333, 0.535], ["N", 0.3333, 0.6667, 0.535], ["N", 0.3333, 0.1667, 0.535], ["N", 0.5, 0.5, 0.535], ["N", 0.6667, 0.8333, 0.535], ["N", 0.5, 0.0, 0.535], ["N", 0.6667, 0.3333, 0.535], ["N", 0.8333, 0.6667, 0.535], ["N", 0.8333, 0.1667, 0.535], ["Ga", 0.0, 0.5, 0.4928], ["Ga", 0.1667, 0.8333, 0.4928], ["Ga", 0.0, 0.0, 0.4928], ["Ga", 0.1667, 0.3333, 0.4928], ["Ga", 0.3333, 0.6667, 0.4928], ["Ga", 0.3333, 0.1667, 0.4928], ["Ga", 0.5, 0.5, 0.4928], ["Ga", 0.6667, 0.8333, 0.4928], ["Ga", 0.5, 0.0, 0.4928], ["Ga", 0.6667, 0.3333, 0.4928], ["Ga", 0.8333, 0.6667, 0.4928], ["Ga", 0.8333, 0.1667, 0.4928], ["N", 0.1667, 0.6667, 0.479], ["N", 0.3333, 1.0, 0.479], ["N", 0.1667, 0.1667, 0.479], ["N", 0.3333, 0.5, 0.479], ["N", 0.5, 0.8333, 0.479], ["N", 0.5, 0.3333, 0.479], ["N", 0.6667, 0.6667, 0.479], ["N", 0.8333, 1.0, 0.479], ["N", 0.6667, 0.1667, 0.479], ["N", 0.8333, 0.5, 0.479], ["N", 0.0, 0.8333, 0.479], ["N", 1.0, 0.3333, 0.479], ["Ga", 0.1667, 0.6667, 0.4368], ["Ga", 0.3333, 1.0, 0.4368], ["Ga", 0.1667, 0.1667, 0.4368], ["Ga", 0.3333, 0.5, 0.4368], ["Ga", 0.5, 0.8333, 0.4368], ["Ga", 0.5, 0.3333, 0.4368], ["Ga", 0.6667, 0.6667, 0.4368], ["Ga", 0.8333, 1.0, 0.4368], ["Ga", 0.6667, 0.1667, 0.4368], ["Ga", 0.8333, 0.5, 0.4368], ["Ga", 0.0, 0.8333, 0.4368], ["Ga", 1.0, 0.3333, 0.4368], ["N", 0.0, 0.5, 0.423], ["N", 0.1667, 0.8333, 0.423], ["N", 0.0, 0.0, 0.423], ["N", 0.1667, 0.3333, 0.423], ["N", 0.3333, 0.6667, 0.423], ["N", 0.3333, 0.1667, 0.423], ["N", 0.5, 0.5, 0.423], ["N", 0.6667, 0.8333, 0.423], ["N", 0.5, 0.0, 0.423], ["N", 0.6667, 0.3333, 0.423], ["N", 0.8333, 0.6667, 0.423], ["N", 0.8333, 0.1667, 0.423], ["Ga", 0.0, 0.5, 0.3808], ["Ga", 0.1667, 0.8333, 0.3808], ["Ga", 0.0, 0.0, 0.3808], ["Ga", 0.1667, 0.3333, 0.3808], ["Ga", 0.3333, 0.6667, 0.3808], ["Ga", 0.3333, 0.1667, 0.3808], ["Ga", 0.5, 0.5, 0.3808], ["Ga", 0.6667, 0.8333, 0.3808], ["Ga", 0.5, 0.0, 0.3808], ["Ga", 0.6667, 0.3333, 0.3808], ["Ga", 0.8333, 0.6667, 0.3808], ["Ga", 0.8333, 0.1667, 0.3808], ["N", 0.1667, 0.6667, 0.367], ["N", 0.3333, 1.0, 0.367], ["N", 0.1667, 0.1667, 0.367], ["N", 0.3333, 0.5, 0.367], ["N", 0.5, 0.8333, 0.367], ["N", 0.5, 0.3333, 0.367], ["N", 0.6667, 0.6667, 0.367], ["N", 0.8333, 1.0, 0.367], ["N", 0.6667, 0.1667, 0.367], ["N", 0.8333, 0.5, 0.367], ["N", 0.0, 0.8333, 0.367], ["N", 1.0, 0.3333, 0.367], ["H", 0.3333, 1.0, 0.3451], ["H", 0.1667, 0.1667, 0.3451], ["H", 0.3333, 0.5, 0.3451], ["H", 0.5, 0.8333, 0.3451], ["H", 0.6667, 0.6667, 0.3451], ["H", 0.6667, 0.1667, 0.3451], ["H", 0.8333, 0.5, 0.3451], ["H", 0.0, 0.8333, 0.3451], ["H", 1.0, 0.3333, 0.3451], ["Ga", 0.0041, 0.5014, 0.9984], ["Ga", 0.1698, 0.8363, 0.001], ["Ga", 0.9999, 0.9951, 0.9988], ["Ga", 0.166, 0.3267, 0.9993], ["Ga", 0.3315, 0.6637, 0.0006], ["Ga", 0.3331, 0.1604, 0.9985], ["Ga", 0.4953, 0.4928, 0.9973], ["Ga", 0.6676, 0.8307, 0.0071], ["Ga", 0.51, 0.9984, 0.9978], ["Ga", 0.6659, 0.3303, 0.9988], ["Ga", 0.8334, 0.6612, 0.001], ["Ga", 0.8392, 0.1726, 0.9998], ["N", 0.1672, 0.6675, 0.0138], ["N", 0.3428, 0.0001, 0.0133], ["N", 0.1663, 0.1589, 0.0134], ["N", 0.3328, 0.4969, 0.0133], ["N", 0.5006, 0.8308, 0.0143], ["N", 0.4983, 0.3303, 0.0127], ["N", 0.6633, 0.6606, 0.0134], ["N", 0.8354, 0.9998, 0.0132], ["N", 0.6701, 0.1664, 0.0136], ["N", 0.8345, 0.4952, 0.0134], ["N", 0.9988, 0.8301, 0.0142], ["N", 0.0052, 0.3369, 0.0139], ["Ga", 0.1659, 0.6663, 0.0558], ["Ga", 0.3354, 0.0009, 0.0554], ["Ga", 0.1672, 0.1658, 0.0554], ["Ga", 0.3332, 0.4991, 0.0553], ["Ga", 0.4983, 0.8337, 0.0566], ["Ga", 0.4995, 0.3327, 0.055], ["Ga", 0.6656, 0.6635, 0.0564], ["Ga", 0.8358, 0.0022, 0.0563], ["Ga", 0.6668, 0.1668, 0.0554], ["Ga", 0.8338, 0.4983, 0.0555], ["Ga", 0.0001, 0.8333, 0.056], ["Ga", 0.0014, 0.3348, 0.0556], ["N", 0.0, 0.5, 0.0698], ["N", 0.1667, 0.8333, 0.0698], ["N", 0.0, 0.0, 0.0698], ["N", 0.1667, 0.3333, 0.0698], ["N", 0.3333, 0.6667, 0.0698], ["N", 0.3333, 0.1667, 0.0698], ["N", 0.5, 0.5, 0.0698], ["N", 0.6667, 0.8333, 0.0698], ["N", 0.5, 0.0, 0.0698], ["N", 0.6667, 0.3333, 0.0698], ["N", 0.8333, 0.6667, 0.0698], ["N", 0.8333, 0.1667, 0.0698], ["Ga", 0.0, 0.5, 0.112], ["Ga", 0.1667, 0.8333, 0.112], ["Ga", 0.0, 0.0, 0.112], ["Ga", 0.1667, 0.3333, 0.112], ["Ga", 0.3333, 0.6667, 0.112], ["Ga", 0.3333, 0.1667, 0.112], ["Ga", 0.5, 0.5, 0.112], ["Ga", 0.6667, 0.8333, 0.112], ["Ga", 0.5, 0.0, 0.112], ["Ga", 0.6667, 0.3333, 0.112], ["Ga", 0.8333, 0.6667, 0.112], ["Ga", 0.8333, 0.1667, 0.112], ["N", 0.1667, 0.6667, 0.1258], ["N", 0.3333, 1.0, 0.1258], ["N", 0.1667, 0.1667, 0.1258], ["N", 0.3333, 0.5, 0.1258], ["N", 0.5, 0.8333, 0.1258], ["N", 0.5, 0.3333, 0.1258], ["N", 0.6667, 0.6667, 0.1258], ["N", 0.8333, 1.0, 0.1258], ["N", 0.6667, 0.1667, 0.1258], ["N", 0.8333, 0.5, 0.1258], ["N", 0.0, 0.8333, 0.1258], ["N", 1.0, 0.3333, 0.1258], ["Ga", 0.1667, 0.6667, 0.1679], ["Ga", 0.3333, 1.0, 0.1679], ["Ga", 0.1667, 0.1667, 0.1679], ["Ga", 0.3333, 0.5, 0.1679], ["Ga", 0.5, 0.8333, 0.1679], ["Ga", 0.5, 0.3333, 0.1679], ["Ga", 0.6667, 0.6667, 0.1679], ["Ga", 0.8333, 1.0, 0.1679], ["Ga", 0.6667, 0.1667, 0.1679], ["Ga", 0.8333, 0.5, 0.1679], ["Ga", 0.0, 0.8333, 0.1679], ["Ga", 1.0, 0.3333, 0.1679], ["N", 0.0, 0.5, 0.1817], ["N", 0.1667, 0.8333, 0.1817], ["N", 0.0, 0.0, 0.1817], ["N", 0.1667, 0.3333, 0.1817], ["N", 0.3333, 0.6667, 0.1817], ["N", 0.3333, 0.1667, 0.1817], ["N", 0.5, 0.5, 0.1817], ["N", 0.6667, 0.8333, 0.1817], ["N", 0.5, 0.0, 0.1817], ["N", 0.6667, 0.3333, 0.1817], ["N", 0.8333, 0.6667, 0.1817], ["N", 0.8333, 0.1667, 0.1817], ["Ga", 0.0, 0.5, 0.2239], ["Ga", 0.1667, 0.8333, 0.2239], ["Ga", 0.0, 0.0, 0.2239], ["Ga", 0.1667, 0.3333, 0.2239], ["Ga", 0.3333, 0.6667, 0.2239], ["Ga", 0.3333, 0.1667, 0.2239], ["Ga", 0.5, 0.5, 0.2239], ["Ga", 0.6667, 0.8333, 0.2239], ["Ga", 0.5, 0.0, 0.2239], ["Ga", 0.6667, 0.3333, 0.2239], ["Ga", 0.8333, 0.6667, 0.2239], ["Ga", 0.8333, 0.1667, 0.2239], ["N", 0.1667, 0.6667, 0.2377], ["N", 0.3333, 1.0, 0.2377], ["N", 0.1667, 0.1667, 0.2377], ["N", 0.3333, 0.5, 0.2377], ["N", 0.5, 0.8333, 0.2377], ["N", 0.5, 0.3333, 0.2377], ["N", 0.6667, 0.6667, 0.2377], ["N", 0.8333, 1.0, 0.2377], ["N", 0.6667, 0.1667, 0.2377], ["N", 0.8333, 0.5, 0.2377], ["N", 0.0, 0.8333, 0.2377], ["N", 1.0, 0.3333, 0.2377], ["H", 0.3333, 1.0, 0.2597], ["H", 0.1667, 0.1667, 0.2597], ["H", 0.3333, 0.5, 0.2597], ["H", 0.5, 0.8333, 0.2597], ["H", 0.6667, 0.6667, 0.2597], ["H", 0.6667, 0.1667, 0.2597], ["H", 0.8333, 0.5, 0.2597], ["H", 0.0, 0.8333, 0.2597], ["H", 1.0, 0.3333, 0.2597], ["Dy", 0.9893, 0.3997, 0.7404], ["O", 0.2491, 0.0417, 0.8008], ["Ga", 0.3323, 0.7845, 0.8236], ["Ga", 0.1444, 0.7089, 0.7101], ["O", 0.0908, 0.3738, 0.8403], ["O", 0.6356, 0.5582, 0.6982], ["Dy", 0.3127, 0.0054, 0.6736], ["Dy", 0.8085, 0.1983, 0.8677], ["Dy", 0.7748, 0.5216, 0.7999], ["O", 0.7007, 0.8117, 0.935], ["O", 0.4903, 0.2246, 0.8445], ["O", 0.077, 0.5849, 0.8972], ["O", 0.3238, 0.657, 0.6446], ["O", 0.9934, 0.9057, 0.7517], ["Ga", 0.7043, 0.0348, 0.7365], ["O", 0.9832, 0.9614, 0.959], ["Dy", 0.5073, 0.1438, 0.9333], ["O", 0.3823, 0.6395, 0.7053], ["O", 0.2997, 0.3472, 0.6898], ["O", 0.4722, 0.484, 0.9577], ["O", 0.1438, 0.8461, 0.6461], ["O", 0.0095, 0.4902, 0.6449], ["O", 0.1485, 0.3078, 0.6415], ["O", 0.9992, 0.7923, 0.9179], ["O", 0.8261, 0.3044, 0.9102], ["O", 0.4059, 0.6175, 0.7672], ["Ga", 0.2742, 0.2079, 0.7854], ["O", 0.4541, 0.2601, 0.9019], ["Dy", 0.0302, 0.3488, 0.9314], ["O", 0.8279, 0.8331, 0.6887], ["O", 0.6685, 0.008, 0.6965], ["Dy", 0.8211, 0.4811, 0.9317], ["O", 0.9652, 0.4167, 0.7884], ["Ga", 0.243, 0.3357, 0.8382], ["O", 0.3485, 0.3734, 0.8053], ["Dy", 0.3106, 0.3051, 0.9299], ["Dy", 0.5111, 0.5966, 0.8045], ["O", 0.6542, 0.8541, 0.7457], ["Dy", 0.4752, 0.8085, 0.6734], ["O", 0.8687, 0.4675, 0.8427], ["Dy", 0.1344, 0.8416, 0.7733], ["O", 0.9051, 0.0598, 0.8409], ["O", 0.9267, 0.1306, 0.8989], ["Dy", 0.1923, 0.4756, 0.6718], ["O", 0.3802, 0.45, 0.864], ["Dy", 0.0189, 0.9646, 0.8183], ["O", 0.1609, 0.0949, 0.9076], ["O", 0.6583, 0.8239, 0.6463], ["O", 0.4869, 0.1899, 0.6944], ["Dy", 0.0875, 0.1352, 0.7334], ["O", 0.3413, 0.6864, 0.9614], ["O", 0.5327, 0.541, 0.6427], ["Dy", 0.8797, 0.5189, 0.6747], ["Dy", 0.203, 0.7236, 0.9319], ["Dy", 0.4122, 0.7925, 0.7479], ["O", 0.5568, 0.0555, 0.7501], ["Dy", 0.5727, 0.424, 0.8662], ["O", 0.9755, 0.7443, 0.8047], ["Dy", 0.469, 0.6498, 0.9335], ["O", 0.8686, 0.1865, 0.9613], ["O", 0.2582, 0.4675, 0.9142], ["O", 0.3266, 0.9513, 0.908], ["O", 0.1544, 0.6831, 0.7489], ["O", 0.0612, 0.5221, 0.7], ["Dy", 0.2584, 0.5656, 0.8718], ["Dy", 0.8449, 0.0259, 0.6687], ["Dy", 0.5206, 0.1141, 0.8088], ["O", 0.3941, 0.7437, 0.9], ["O", 0.6208, 0.0507, 0.8949], ["Dy", 0.9643, 0.6715, 0.871], ["O", 0.7196, 0.1457, 0.8237], ["Ga", 0.1615, 0.1831, 0.6674], ["O", 0.6704, 0.5948, 0.7687], ["O", 0.4151, 0.6852, 0.8342], ["O", 0.8092, 0.6381, 0.9621], ["Ga", 0.6887, 0.6798, 0.6648], ["O", 0.6627, 0.5674, 0.8303], ["O", 0.0063, 0.0042, 0.6437], ["O", 0.6552, 0.3224, 0.9593], ["O", 0.1577, 0.2997, 0.9609], ["O", 0.8432, 0.6799, 0.646], ["O", 0.3586, 0.8692, 0.7891], ["Ga", 0.0001, 0.8556, 0.6695], ["O", 0.3912, 0.9381, 0.8491], ["Ga", 0.1384, 0.9705, 0.9375], ["O", 0.7616, 0.5511, 0.8934], ["Dy", 0.743, 0.0305, 0.9316], ["O", 0.0142, 0.1833, 0.6931], ["Dy", 0.9114, 0.1937, 0.8002], ["O", 0.8745, 0.1625, 0.7517], ["O", 0.6234, 0.3071, 0.7838], ["Dy", 0.3775, 0.4722, 0.7328], ["Ga", 0.4468, 0.9141, 0.8849], ["O", 0.1558, 0.6638, 0.839], ["O", 0.1582, 0.3632, 0.7401], ["O", 0.0817, 0.1512, 0.7874], ["O", 0.0318, 0.9005, 0.8625], ["Dy", 0.5701, 0.2531, 0.7392], ["Dy", 0.3079, 0.0827, 0.8704], ["O", 0.1749, 0.1586, 0.8504], ["Ga", 0.0264, 0.4933, 0.8242], ["O", 0.8029, 0.1622, 0.6429], ["Dy", 0.6653, 0.1843, 0.6733], ["O", 0.0182, 0.5161, 0.9578], ["O", 0.1781, 0.8577, 0.962], ["O", 0.5558, 0.001, 0.959], ["O", 0.3252, 0.1412, 0.9579], ["O", 0.3227, 0.1817, 0.6449], ["O", 0.14, 0.0283, 0.6919], ["O", 0.3242, 0.8506, 0.7026], ["O", 0.4861, 0.9981, 0.6476], ["O", 0.7736, 0.3401, 0.7112], ["Dy", 0.7779, 0.7532, 0.7353], ["O", 0.9945, 0.725, 0.6979], ["Dy", 0.49, 0.3684, 0.6707], ["Ga", 0.0171, 0.0589, 0.8764], ["Ga", 0.8557, 0.7901, 0.9396], ["O", 0.34, 0.2408, 0.7481], ["O", 0.6769, 0.3594, 0.647]]}, "definitions": "The barrier for holes is the channel's valence edge less the insulator's, and that for electrons is the insulator's conduction edge less the channel's. By our own rule, the glass's valence edge passes over one filled level for every 20 anions, which in oxides usually puts it 0.2 to 0.7 eV under the highest, and with nitrogen can put it further. Its conduction edge passes over up to as many empty levels that are spread over fewer than ten atoms.", "notes_on_the_results": {"known_limit": "Against 12 measured cases on GaN and SiC, ten of this method's conduction edges were within about 0.8 eV, as often high as low. MgO's was about 3 eV too low, and that of an oxide of Al and Ti 1.5 eV too high. So a change in the barrier for electrons between insulators was no better than predicting none. Where our DFT code holds a lanthanide's 4f shell in the core, it uses pslibrary's PAW files with an added f projector. That projector was set by agreement with VASP, so a repeat in VASP isn't wholly independent. "}, "run_times": ["r²SCAN and HSE06 on the channel's crystal in our DFT code (4 atoms): 11 s on 16 vCPUs (Intel Xeon).", "melt, quench and vibrations of the glass with PET-MAD, 6 runs (100 atoms): 1,215 to 1,821 s each on 4 vCPUs (AMD EPYC, Intel Xeon).", "r²SCAN relaxation of the glass in our DFT code, 6 runs (100 atoms): 254 to 564 s each on 16 vCPUs (AMD EPYC, Intel Xeon).", "levels of the glass in our DFT code, once with HSE06 and twice with dielectric-dependent PBE0, 6 runs (100 atoms): 234 to 419 s each on 16 vCPUs (AMD EPYC).", "melt and quench of the insulator on the channel with PET-MAD, 10 runs (287 atoms): 783 to 1,581 s each on 16 vCPUs (AMD EPYC, Intel Xeon).", "r²SCAN relaxation of the stack in our DFT code, 10 runs (377 atoms): 575 to 820 s each on 16 vCPUs (AMD EPYC, Intel Xeon)."]}